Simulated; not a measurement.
{"step": "MoO(OH)* + H* → MoO* + H2O*", "face": "tetragonal MoSi₂(112)", "about": "Part of a network of reactions for the thermal atomic layer deposition of MoSi2 on itself. The slab was cut from the crystal at rev-vdW-DF2's lattice (a = 3.215, c = 7.867 Å), and is 8.3 Å thick, with its lowest 57% of atoms held and Si outermost. In rev-vdW-DF2 it had the lowest surface energy of 19 endings of 9 low-index faces that aren't polar, each in its smallest cell, at chemical potentials midway between those of the film's equilibria with its two neighbouring solids. In rev-vdW-DF2's tests of this slab with Cl, CO and an adatom, a finer k-mesh than the energies' moved an energy of adsorption by up to 0.02 eV (1.8%), a wider cell (where the site was the same) by 0.03 eV (2.3%), and more held layers by 0.09 eV (7.4%), where the percentages are of those energies' mean size. Its outer atoms shift off their symmetric places, in patterns that lie within 0.02 eV a cell of one another. The film is taken to be this form of the crystal, though it may grow in another, or be amorphous.", "method": "Plane-wave PAW DFT in our DFT code. rev-vdW-DF2 made the structures and vibrations, from starts that learned potentials proposed, and r²SCAN+rVV10, optB88-vdW and RPBE are single points on those structures. optB88-vdW is close kin to rev-vdW-DF2, so their agreement shows little, and RPBE has no dispersion, so it binds large fragments too weakly. A star marks what is adsorbed. Each fragment is alone in its cell on a clean face, where a film that grows is crowded and rough. Energies are electronic, with no zero-point energy unless they say so. The slab is Mo24Si60, with its lowest 48 atoms held, in a cell of 1.24 nm² by 25 Å, with a dipole correction. Its k-mesh is 2×2 shifted for structures and 3×3 for energies, which are extrapolated from a Gaussian smearing of 0.2 eV. Each energy had a search for lower electronic states. rev-vdW-DF2's also tested for a magnet, and the other methods have spin only where it found one. Wavenumbers are with the slab held still, so by the reduced mass the stretch of a bond to one of its atoms is too low, by up to about half where that atom is much the lighter. Reactants and products are each at their lowest found, and apart, from runs that aren't among those timed here. Atoms count as bonded within 1.22 times the sum of their covalent radii plus 0.1 Å, and hollows of different stacking aren't told apart.", "search": "The learned potential PET-MAD began 18 scans and 40 guesses with the bonds half made, and refined the lowest, which it also tried at 24 other places. Another learned potential climbed from 32 copies of the lowest tops. DFT tried 2 of the lowest paths, and a lower one may exist. Moves between sites and conformers are taken to be faster than the step. One calculator jumped between all these structures, which is the likely cause of any warning on its trajectory's energy.", "known_errors": ["Against 15 barriers of small molecules on Ru, Rh, Ir and NiAl, derived from measurements (three are those of functionals that match molecular beams, one of them RPBE), the mean absolute error was 0.41 eV (46% of the mean size) in rev-vdW-DF2, 0.50 (55%) in r²SCAN+rVV10, 0.35 (39%) in optB88-vdW and 0.16 (18%) in RPBE. On average rev-vdW-DF2 put the 7 from the gas 0.56 eV (77%) too low, the 5 splittings on the surface 0.29 eV (31%) too low and the 3 recombinations 0.28 eV (22%) too high. In rev-vdW-DF2, 29 differences between them of over 0.2 eV (0.87 on average) were 58% off, and 86% had the right sign. So rev-vdW-DF2 missed our pass mark (0.2 eV and 25%, with differences under 50% off and 85% right in sign). RPBE met it. Trends between faces are barely tested. No measured case had a halogen, a precursor or a large ligand, or was on Mo or a silicide.", "In all 26 whole reactions that were checked against tabulated enthalpies (of metal halides, carbonyls and RuO₄), all four methods put the way from the gaseous precursor to the film too far uphill, by a mean 1.6 to 1.9 eV a molecule (47% to 57% of the mean size). Their spread doesn't show this error, and how it's shared among the steps is unknown.", "A random 162 steps were searched again on PET-MAD alone, about three times as hard and from another seed. In rev-vdW-DF2 its top was over 0.1 eV lower (about 14% of a typical barrier) in 24, and that much higher in 11. Only 10 of the lower ones were converged saddles that lead to the products, and those were at most 0.5 eV lower.", "As a test of the program alone, VASP made r²SCAN+rVV10 single points on the same structures for 1099 steps of smaller fragments without spin. Its barriers differed from our DFT code's by a mean 0.004 eV (0.6% of their mean size), and by at most 0.03."], "outcome": "The top is a saddle that was converged on DFT's forces, with a negative curvature along its mode. DFT relaxations from its two sides gave the structures before and after it. Those could stop at 0.05 eV/Å, so either may be a shelf and no true minimum. It's the highest point of a path of several stages, not all of which DFT followed.", "top_above_the_reactants_eV": {"rev-vdW-DF2": 1.52, "r²SCAN+rVV10": 1.67, "optB88-vdW": 1.62, "RPBE": 1.65, "range": "0.15 eV, 9% of their mean size (0.15 eV without RPBE)"}, "reaction_energy_eV": {"rev-vdW-DF2": 1.13, "r²SCAN+rVV10": 1.21, "optB88-vdW": 1.23, "RPBE": 1.05, "range": "0.18 eV, 16% of their mean size (0.10 eV without RPBE)", "signs": "agree"}, "rates": {"about": "By transition-state theory, at kT/h over the highest in free energy of the top and the two sides, with no tunnelling, diffusion or count of equivalent paths. Where two fragments meet, a constant is per site, and is to be multiplied by both coverages. The adsorbate's atoms vibrate harmonically on a rigid slab, with imaginary modes and those under 50 cm⁻¹ raised to that, which understates the entropy of what is loosely bound.", "°C": [200, 300, 400], "forward": {"rev-vdW-DF2_zero_point_change_to_the_top_eV": -0.07, "rev-vdW-DF2_prefactor_over_the_top_at_300_°C_per_s": "2.6e+12", "log10_rate_constant_per_s": {"rev-vdW-DF2": [-3.0, -0.3, 1.6], "r²SCAN+rVV10": [-4.6, -1.6, 0.5], "optB88-vdW": [-4.1, -1.2, 0.8], "RPBE": [-4.4, -1.4, 0.7], "range": [1.6, 1.3, 1.1], "range_without_RPBE": [1.6, 1.3, 1.1]}}, "backward": {"rev-vdW-DF2_zero_point_change_to_the_top_eV": -0.19, "rev-vdW-DF2_prefactor_over_the_top_at_300_°C_per_s": "7.1e+11", "log10_rate_constant_per_s": {"rev-vdW-DF2": [9.7, 10.0, 10.3], "r²SCAN+rVV10": [9.0, 9.5, 9.9], "optB88-vdW": [9.6, 10.0, 10.3], "RPBE": [7.5, 8.3, 8.8], "range": [2.2, 1.7, 1.5], "range_without_RPBE": [0.7, 0.5, 0.4]}}}, "in_rev-vdW-DF2": {"apart": {"MoO(OH)*": "Mo to 2 Mo and 5 Si; O to 1 Si", "H*": "H to 1 Si", "MoO*": "Mo to 2 Mo and 5 Si; O to 1 Si", "H2O*": "O to 1 Si"}, "along_the_path": {"before": {"eV_against_the_top_on_the_structures_mesh": -0.84, "parting_Mo1–O2_Å": 1.9, "forming_O2–H5_Å": 2.96, "bonded": "Mo to 2 Mo and 5 Si; O to 1 Si; H to 1 Mo and 1 Si"}, "top": {"eV_against_the_top_on_the_structures_mesh": 0.0, "parting_Mo1–O2_Å": 2.08, "forming_O2–H5_Å": 1.39, "bonded": "Mo to 2 Mo and 5 Si; O to 1 Si; H to 1 Mo"}, "after": {"eV_against_the_top_on_the_structures_mesh": -0.88, "parting_Mo1–O2_Å": 2.27, "forming_O2–H5_Å": 0.97, "bonded": "Mo to 2 Mo and 5 Si; O to 1 Si"}}, "at_the_top": {"bonds_to_the_slab_Å": {"Mo1–Si(s)": [2.53, 2.55, 2.56, 2.65, 2.87], "Mo1–Mo(s)": [3.22, 3.23], "O4–Si(s)": [1.69], "H5–Mo(s)": [2.03]}, "own_bonds_Å": {"Mo1–O2": 2.08, "O2–H3": 0.98, "Mo1–O4": 1.95}, "bader_charge_e": -0.82, "bader_charges_e": {"Mo1": 0.9, "O2": -1.06, "H3": 0.54, "O4": -1.33, "H5": 0.12}, "work_function_eV": {"clean": 4.58, "with_it": 4.4}, "d_band_centre_of_the_bonded_atoms_when_clean_eV": -0.28, "largest_move_of_a_slab_atom_Å": 0.15, "wavenumbers_cm-1": "1255i 130 143 182 198 225 239 436 488 520 576 708 722 960 3608", "structure_Å": "Mo1 0.00 0.00 0.82; O2 -0.18 1.64 2.09; H3 -0.98 1.66 2.64; O4 0.67 -1.71 1.48; H5 -0.55 2.30 0.92; Si(s) -0.01 0.00 -1.74; Mo(s) -0.78 2.47 -1.09; Mo(s) 2.42 -0.76 -1.17; Si(s) -1.62 -1.64 -0.48; Si(s) 1.62 1.54 -0.36; Si(s) -2.30 0.76 0.01; Si(s) 1.08 -2.55 0.08"}}, "run_times": ["a search for a fragment's poses with the learned potential PET-MAD (88 atoms): 667 s on 16 vCPUs (AMD EPYC).", "a search for a step's saddles with the learned potential PET-MAD (89 atoms): 2,758 s on 16 vCPUs (AMD EPYC).", "rev-vdW-DF2 search for a saddle and its ends in our DFT code, with the learned potential PET-MAD choosing the steps, 2 runs (89 atoms): 1,494 to 1,926 s each on 16 vCPUs (AMD EPYC).", "rev-vdW-DF2 relaxation of a slab in our DFT code (84 atoms): 23 s on 16 vCPUs (AMD EPYC).", "rev-vdW-DF2 single point on a slab in our DFT code, with a search for lower electronic states, 3 runs (84 to 89 atoms): 16 to 286 s each on 16 vCPUs (AMD EPYC).", "r²SCAN+rVV10 single point on a slab in our DFT code, with a search for lower electronic states, 2 runs (84 to 89 atoms): 92 to 144 s each on 16 vCPUs (AMD EPYC).", "optB88-vdW single point on a slab in our DFT code, with a search for lower electronic states, 2 runs (84 to 89 atoms): 29 to 61 s each on 16 vCPUs (AMD EPYC).", "RPBE single point on a slab in our DFT code, with a search for lower electronic states, 2 runs (84 to 89 atoms): 41 to 42 s each on 16 vCPUs (AMD EPYC).", "searches for saddles and their ends with a learned potential, and not DFT (89 atoms): 45 s on one shared H100.", "rev-vdW-DF2 force constants of an adsorbate by finite differences in our DFT code (89 atoms): 628 s on 16 vCPUs (AMD EPYC)."]}